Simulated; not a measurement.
{"formula": "Na8Sb2Se", "space_group": "Immm", "property": "effective masses", "method": {"name": "r²SCAN+rVV10 without spin–orbit coupling or phonons, as the bare bands' conductivity masses, averaged over each edge's carriers at 300 K", "program": "The DFT code and BoltzTraP2 26.3.1", "known_error": "In our tests against HSE06 with spin–orbit coupling, r²SCAN's mean masses were 8% off for the electrons of 12 semiconductors and 13% off for the holes of nine, which were mostly too light."}, "notes": ["A carrier's mass is the harmonic mean over directions.", "The distance to the next band is the least at one k-point, among the states within 0.1 eV of the edge.", "Spin–orbit coupling on its heavy atoms can change the masses markedly.", "Coordinates of k are in the reciprocal axes of the conventional cell.", "The remaining notes are on the crystal's structure and ground state.", "Without spin–orbit coupling, a narrow gap in r²SCAN+rVV10 of a compound of Sb, Te, Hg or Tl can be too wide as well as too narrow."], "values": {"electron_mass_mₑ": 0.15, "electron_masses_by_direction_mₑ": {"along b": 0.13, "along c": 0.16, "along a": 0.17}, "electron_density_of_states_mass_mₑ": 0.14, "effective_density_of_conduction_states_at_300_K_per_cm3": 1.4e+18, "conduction_bottom_at": "Γ", "distance_to_the_next_conduction_band_eV": 1.38, "hole_mass_mₑ": 0.73, "hole_masses_by_direction_mₑ": {"along a": 0.3, "along b": 1.6, "along c": 7.6}, "hole_density_of_states_mass_mₑ": 1.4, "effective_density_of_valence_states_at_300_K_per_cm3": 4.1e+19, "valence_top_at": "zone-boundary point k = (0, 0, 1)", "distance_to_the_next_valence_band_eV": 0.16}, "structure": {"cell": {"a": 5.249, "b": 6.93, "c": 15.88}, "sites": [["Na", "4g", 0, 0.2607, 0], ["Na", "4i", 0, 0, 0.1982], ["Na", "8l", 0, 0.2434, 0.3582], ["Sb", "4j", 0.5, 0, 0.3251], ["Se", "2b", 0, 0.5, 0.5]], "relaxed_in": "r²SCAN+rVV10", "starting_structure": "a calculated one from the Alexandria database"}, "ground_state": {"method": "r²SCAN+rVV10", "program": "dft", "energy_above_hull_meV_per_atom": 29, "magnetic_order": "none"}, "run_times": {"this_property": ["r²SCAN+rVV10 single point with band energies, 6 runs (11 atoms, 72 k-points): from 6 s (bands at 40 k-points) to 18 s (bands at 320 k-points) on 16 vCPUs (Intel Xeon), summing to 72 s.", "BoltzTraP2, band interpolation and Boltzmann transport (11 atoms, 4 bands, 690 irreducible k-points): 14 s on 4 vCPUs (AMD EPYC).", "Together these used 20 vCPU-minutes."]}}